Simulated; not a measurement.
{"formula": "YP3O9", "space_group": "P2_1/m", "property": "point defect", "of": {"defect": "Y vacancy", "site": ["Y", "2e", 0.1731, 0.25, 0.4633]}, "method": {"name": "r²SCAN supercell at one k-point, searched from several starting structures in PBEsol, corrected for its size, and set against HSE06's band edges", "program": "VASP 6.6.1, with our DFT code for the band edges and the permittivity, and pydefect 0.10.1 for the correction", "known_error": "This sort of defect wasn't checked systematically, but donors' levels deeper than 0.1 eV were 0.4 eV from measured ones on average, and anion vacancies' 0.6 eV; formation energies were 0.5 eV off for Schottky and Frenkel pairs, nearly all in halides, and a like calculation of neutral oxygen vacancies was 0.8 eV off."}, "notes": ["The remaining notes are on the crystal's structure and ground state.", "The gap in r²SCAN is typically 20 to 30% too narrow, by our tests."], "caution": "Some of these results are doubtful; see the notes after them.", "structure": {"cell": {"a": 7.008, "b": 9.714, "c": 11.047, "beta": 91.86}, "sites": [["Y", "2e", 0.1731, 0.25, 0.4633], ["Y", "2e", 0.3117, 0.25, 0.9815], ["P", "2e", 0.6851, 0.25, 0.3727], ["P", "2e", 0.8224, 0.25, 0.8949], ["P", "4f", 0.2663, 0.0102, 0.2326], ["P", "4f", 0.3271, 0.0339, 0.716], ["O", "2e", 0.4904, 0.25, 0.4228], ["O", "2e", 0.626, 0.25, 0.9424], ["O", "2e", 0.8524, 0.25, 0.4595], ["O", "2e", 0.989, 0.25, 0.9816], ["O", "4f", 0.1492, 0.0864, 0.32], ["O", "4f", 0.151, 0.6251, 0.1974], ["O", "4f", 0.2292, 0.0911, 0.6057], ["O", "4f", 0.2804, 0.0902, 0.8363], ["O", "4f", 0.2959, 0.6279, 0.723], ["O", "4f", 0.3279, 0.0839, 0.122], ["O", "4f", 0.449, 0.5503, 0.3052]], "relaxed_in": "r²SCAN", "starting_structure": "a measured one from the Crystallography Open Database"}, "values": {"stable_charges": null, "transition_levels": null, "formation_energy_with_fermi_level_at_valence_band_top_eV": null, "formation_energy_with_fermi_level_in_mid_gap_eV": null}, "ground_state": {"method": "r²SCAN", "program": "our DFT code", "energy_above_hull_meV_per_atom": 0, "magnetic_order": "none"}, "notes_on_the_results": {"notes": ["Charges from +3 to −3 were calculated, in a supercell of 104 atoms whose images lie 12.0 Å apart. There, at one mean-value k-point, away from Γ, VASP relaxed 53 defect structures with PBEsol, and then, with r²SCAN, the best at each charge that the defect held. A relaxation stops, often at its first step in the second functional, once it is predicted to gain under 4 meV more in the first or 8 meV in the second, and that gain is counted. One that runs out of steps may have up to 50 meV left. The size correction (after Kumagai and Oba) uses a static permittivity of 5.0 to 6.0 by axis. Of two sites it is on the one that is lowest at a charge of −3, by 0.08 eV in PBEsol. Its other charges were started only there, and on another site its levels may differ.", "The band edges are HSE06's, by our DFT code, 7.8 eV apart. Aligned by the mean electrostatic potential, HSE06's valence-band top lies 0.85 eV below r²SCAN's, and its conduction-band bottom 0.33 eV above r²SCAN's, whose gap is 6.61 eV with the supercell's settings. Unless it is said below, a deep level stays put while those edges move, so its depth changes by that edge's shift.", "The defect's levels aren't settled, since at a charge of +1 and −2 a run didn't finish or didn't settle.", "The study goes on without counting those runs of the defect, so none of the numbers below is settled. As the Fermi level rises through the gap, the defect's charge goes from 0 to −1, then −2, then −3. (0/−1) isn't settled: at a charge of 0, a further hole may well be held like the one before it, but this method can't show by how much. (−1/−2) isn't settled: at a charge of −1, a further hole may well be held like the one before it, but this method can't show by how much. (−2/−3) lies 4.14 eV above the valence-band top and 3.66 eV below the conduction-band bottom: its hole traps itself on a single O (one with 1 P neighbour). That comes from the closed shell's own orbital, counted from the band edge, which avoids the self-interaction that spreads such a carrier. This level moves with that edge, so HSE06's shift is no part of its depth. It isn't known whether the defect can turn positive.", "At a charge of −3, its 6 nearest O (at first 2.23 to 2.28 Å away) move by up to 0.3 Å outwards. At a charge of −2 the defect has the trapped hole. 81% of its orbital is on one O, with 14% on another O nearby. The first O's bond to P, of 1.45 Å, lengthens by 0.09 Å. Farther out, one O at 2.55 Å moves most, by 0.25 Å.", "Formation energy, not settled: 3.30 eV with the Fermi level in mid-gap (10.59 eV or less at the valence-band top and −8.15 eV at the conduction-band bottom), under the conditions of growth that favour the defect most, with a chemical potential, counted from the element at 0 K, of −11.00 eV for Y, in equilibrium with O₂ gas at 1000 K and 1 bar and solid YP₅O₁₄ from the Materials Project. Under the conditions that favour it least, it costs 3.79 eV more. Where the energy is below zero, the defect would form until it had moved the Fermi level.", "At a charge of −2 the defect can capture an electron from the conduction-band bottom, which frees 3.66 eV. Its luminescence isn't settled, since its levels aren't, so these numbers are only for information. The atoms then move, by 2.2 amu^½ Å in mass-weighted distance, and give 1.53 eV to phonons, so the emission peaks at 2.12 eV. Of that relaxation, 0.36 eV is the correction for the cell's size, mostly for the ions' polarisation beyond it. The motion and its forces are only those within the cell. By the forces that set off that motion, the phonons' mean energy is 104 meV, and so the Huang–Rhys factor is 15. That makes the band 0.94 eV wide at half its height in the cold, and 0.96 eV at 300 K. The two states' parabolas cross 0.73 eV up, which is the classical barrier to capture without light. Any error in HSE06's gap passes into these energies.", "At a charge of +1, 0, −1 and −2 at least one starting structure didn't settle, or rearranged the whole cell, and is left out. At a charge of −1 or above, the vacancy's holes can bond the anions around it in many ways. So further starting structures brought those anions together, or moved one towards the empty site. The most promising new structures, if any, were also relaxed in r²SCAN, and count where it finds them clearly lower. A still lower one isn't ruled out.", "These further numbers aren't settled. States at a charge of +2, +1, 0 and −1 aren't counted, since this method can't put a further, loosely held hole on the same footing as the trapped first one. If they are counted, then by r²SCAN's own states, at +3, +2, +1, 0, −1, −2 and −3, without the trapped one, (+2/+1) lies 0.68 eV above the valence-band top, (+1/0) lies 1.23 eV above the valence-band top, (0/−1) lies 1.92 eV above the valence-band top and (−1/−2) lies 2.48 eV above the valence-band top."]}, "run_times": {"this_property": ["Our DFT code, r²SCAN single point (52 atoms, 12 k-points): 9 s on 16 vCPUs (AMD EPYC).", "Our DFT code, HSE06 single point with band energies (52 atoms, 12 k-points, bands at 1 k-point): 3.1 min on 32 vCPUs (AMD EPYC).", "Our DFT code, r²SCAN single point with band energies (52 atoms, 36 k-points, bands at 4 k-points): 17 s on 16 vCPUs (AMD EPYC).", "Our DFT code, r²SCAN DFPT Γ-point phonons, permittivity and Born charges with their ground state (52 atoms, 12 k-points, further k-points of its own for the field's response): 3.5 min on 16 vCPUs (AMD EPYC).", "pydefect, finite-size charge corrections, 50 runs: 2 to 4 s each on 4 vCPUs, summing to 2.1 min.", "Its runs, timed or not, include those on the perfect crystal, and any on an element, but not those behind its hull of competing phases."]}}